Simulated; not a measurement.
{"kind": "a ferroelectric domain wall's energy and its barrier to moving", "material": "Hf₀.₅Zr₀.₅O₂ (ordered, in planes that alternate along c)", "phase": "the polar orthorhombic phase (Pca2₁), with its long axis a, its polar and spacer layers of oxygen stacked along b, and its polar axis c. Its non-polar parent is taken as the cubic fluorite", "condition": "a bulk crystal strained across its polar axis, by −2% in both directions, with c relaxed, as in a film", "wall": "180° wall on (100), with the tetragonal pattern reversed and the polar layers in register", "domains": "B is A under the operation (a,b,−c) about a cation's site of the cubic fluorite. The tetragonal pattern is the oxygen columns' alternating shift along a.", "route": "As the wall moves, the threefold oxygens pass through the cations' plane, into the next tetrahedron along c.", "method": "Plane-wave PAW DFT at 0 K, with no applied field and no zero-point energy, in our DFT code, whose builds are named with the runs below. The main method is r²SCAN+rVV10, on whose forces the structures were relaxed. The periodic cell has 120 sites and two walls, and is 51 Å long. Its first two vectors are the single domain's, and its third was free, under that domain's own stress, so that the energies are enthalpies. The two domains were joined at a plane and relaxed, from 1 start. The learned potential PET-MAD then relaxed 15 shaken or shifted copies of one wall, and DFT tried 2 of the other forms that it found. The step is a climbing elastic band of 7 images, on which one wall moves by 2.57 Å to its next like place, everywhere at once. PET-MAD relaxed 4 starting paths, and DFT 1 of them, with steps that the potential proposed. For those starts and steps, a rough term for long-range electric fields was added to the potential. All that was done again in r²SCAN and PBEsol, each from its own relaxed crystal. The values in LDA and HSE06 are single points on the main method's structures, stretched to each one's own lattice, which tend to agree better than separate relaxations would. Our DFT code's energies are on a 4×4×1 k-mesh through Γ, where the relaxations had it shifted, at a cutoff of 540 eV (510 in HSE06). Its search for lower electronic states was on for each of those points, which were closed shells, without spin. A real wall moves far more easily, by small nuclei and with the help of heat.", "numerical_checks": "In a few early wurtzites and PbTiO₃, VASP's wall energies and barriers on the same structures lay within 3% of these. In 19 walls a search three times as wide changed no energy by over 0.1%, and lowered no barrier by over 3.4 mJ/m² (7%). In short cells of 17 wurtzites and PbTiO₃ the RPA's wall energies lay 3 to 14% over r²SCAN's, and its barriers within 9%. In AgI, CuI and CuBr its energies were 25 to 290% higher, and its barriers up to 41%. In nine fluorites its energies lay within 3%, but for the Pbca wall's, which were about 10 mJ/m² (35 to 71%) lower, and its barriers were up to 54% higher. In longer cells GaN's values moved by under 1%, and the energy and barrier of PbTiO₃'s 90° wall by 1.5 and 11%.", "series": ["The 180° wall on (100), with the tetragonal pattern reversed and the polar layers in register, moving so that the threefold oxygens pass through the cations' plane, into the next tetrahedron along c, in bulk Hf₀.₅Zr₀.₅O₂ (ordered, in planes that alternate along c) that is strained across its polar axis, changing the biaxial strain"], "lab_check": "No measured wall energy, barrier or binding energy was found for HfO₂ or ZrO₂, so these values are unchecked. Of the first twelve 180° walls calculated in Hf₀.₅Zr₀.₅O₂, the main method's lowest is the one that is locally Pbca, which is the one that has been imaged (PMC8814215). That is a weak test, since earlier calculations agree. A preprint's line scans find more La at two of HfO₂'s walls than in the domains (arXiv:2603.15041), and our mark, set beforehand, was that La paired with a vacancy binds by over 0.05 eV at more than half of the walls. It does so at four of the six that were calculated, one of them by only 0.07 eV, and the other two give no binding, since the vacancy hops. That too is weak, as it tests only a sign, and our rule for telling a hop was settled after those runs.", "doubts": ["Some of these results are doubtful; see the notes after them."], "wall_energy_mJ_per_m2": {"r²SCAN+rVV10": 159.7, "r²SCAN": 179.3, "PBEsol": 177.1, "LDA": 160.3, "HSE06": 203.9}, "barrier_to_one_step_mJ_per_m2": {"r²SCAN+rVV10": 48.9, "r²SCAN": 45.2, "PBEsol": 51.7, "LDA": 63.1, "HSE06": 46.6}, "agreement": "The methods agree on the sign of the wall's energy, and span 22% of the largest value. The methods agree on the sign of the barrier, and span 28% of the largest value.", "frame": "The wall lies in the xy plane, with the domain A above it and B below, and a step moves it upwards, so that B grows. From the non-polar parent, A's cations are shifted against its anions towards +x, and B's towards −x, and at a 90° wall both towards +z as well. A row is a line of atoms along x.", "in_r²SCAN+rVV10": {"single_domain": {"lattice_Å": {"a": 5.146, "b": 4.938, "c": 5.132}, "tensile_stress_GPa": {"a": -10.6, "b": -10.0, "c": 0.0}, "change_of_polarisation_as_the_wall_passes_by_Berry_phases_µC_per_cm2": 131.5}, "expansion_across_the_wall_pm": -5, "offset_of_A's_cation_lattice_from_B's_along_x_and_y_pm": [-16, -1], "rows_across_the_wall": {"columns": "element, height above the wall (Å), shift along x (Å) from the middle of its four cations in the cubic parent", "rows": ["O -7.8 0.609", "O -7.8 0.001", "O -5.2 0.617", "O -5.2 -0.003", "O -2.6 0.655", "O -2.6 -0.019", "O 0.0 1.264", "O 0.0 -0.001", "O 2.5 -0.663", "O 2.5 0.020", "O 5.1 -0.617", "O 5.1 0.003", "O 7.7 -0.608", "O 7.7 0.000"]}, "bonds_and_charges": {"about": "An ion's neighbours are the counter-ions within 1.27 times the mean of its three shortest bonds.", "in_a_domain": {"Hf": {"ions_by_number_of_neighbours": {"7": 2}, "shortest_mean_longest_bond_Å": [2.013, 2.126, 2.202], "least_and_most_Bader_charge": [2.72, 2.72]}, "Zr": {"ions_by_number_of_neighbours": {"7": 2}, "shortest_mean_longest_bond_Å": [2.013, 2.142, 2.219], "least_and_most_Bader_charge": [2.69, 2.69]}, "O": {"least_and_most_Bader_charge": [-1.36, -1.34]}}, "within_2.9_Å_of_the_wall": {"O": {"least_and_most_Bader_charge": [-1.36, -1.32]}, "Hf": {"ions_by_number_of_neighbours": {"7": 2}, "shortest_mean_longest_bond_Å": [1.997, 2.136, 2.305], "least_and_most_Bader_charge": [2.72, 2.72]}, "Zr": {"ions_by_number_of_neighbours": {"7": 2}, "shortest_mean_longest_bond_Å": [2.003, 2.153, 2.354], "least_and_most_Bader_charge": [2.68, 2.68]}}, "the_same_at_the_top_of_the_step": {"O": {"least_and_most_Bader_charge": [-1.36, -1.32]}, "Hf": {"ions_by_number_of_neighbours": {"6": 1, "7": 1}, "shortest_mean_longest_bond_Å": [2.0, 2.116, 2.254], "least_and_most_Bader_charge": [2.71, 2.72]}, "Zr": {"ions_by_number_of_neighbours": {"7": 2}, "shortest_mean_longest_bond_Å": [1.986, 2.154, 2.356], "least_and_most_Bader_charge": [2.67, 2.68]}}}, "step": {"wall's_area_in_the_cell_Å2": 25.3, "images'_energies_meV": [0, 18, 52, 61, 65, 77, 60, 16, 0], "share_of_the_step's_dipole_by_formal_charges": [0.0, 0.12, 0.25, 0.4, 0.51, 0.65, 0.78, 0.92, 1.0], "furthest_move": "O, by 0.79 Å", "order": "The cell's 2 moving rows go partly out of step.", "field_that_would_tilt_every_image_below_the_start_to_first_order_MV_per_cm": 3.9}}, "in_r²SCAN": {"lattice_Å": {"a": 5.16, "b": 4.95, "c": 5.144}, "tensile_stress_GPa": {"a": -10.2, "b": -9.9, "c": 0.0}, "change_of_polarisation_as_the_wall_passes_by_Berry_phases_µC_per_cm2": 133.3}, "in_PBEsol": {"lattice_Å": {"a": 5.137, "b": 4.933, "c": 5.126}, "tensile_stress_GPa": {"a": -10.1, "b": -9.5, "c": 0.0}, "change_of_polarisation_as_the_wall_passes_by_Berry_phases_µC_per_cm2": 131.6}, "band_edges": {"about": "On the k-mesh, with the potentials lined up in the middles of the domains.", "r²SCAN+rVV10": {"gap_of_a_single_domain_eV": 4.525, "gap_of_the_cell_with_walls_eV": 4.369, "shifts_of_its_valence_and_conduction_edges_eV": [0.12, -0.04]}, "HSE06": {"gap_of_a_single_domain_eV": 5.645, "gap_of_the_cell_with_walls_eV": 5.5, "shifts_of_its_valence_and_conduction_edges_eV": [0.11, -0.04]}}, "structure_in_r²SCAN+rVV10": {"about": "The atoms within 5.5 Å of the plane where the domains were joined, in Å.", "cell": [[5.132, 0.0, 0.0], [0.0, 4.938, 0.0], [0.0, -0.03, 51.358]], "atoms": ["Hf 0.068 -0.097 -4.953", "Zr 2.630 2.566 -5.288", "O 1.327 3.471 -3.814", "O 3.913 3.510 -3.900", "O -0.517 0.829 -3.142", "O 1.973 0.824 -4.509", "Hf 0.103 2.584 -2.404", "Zr 2.625 -0.084 -2.722", "O 1.244 4.125 -1.282", "O 3.826 3.769 -1.292", "O 0.239 1.734 -0.552", "O 2.228 1.763 -2.055", "Hf -0.125 -0.098 0.154", "Zr 2.408 2.563 -0.162", "O 1.167 3.457 1.240", "O 3.745 3.493 1.327", "O 0.524 0.830 1.900", "O 3.023 0.782 0.525", "Hf -0.113 2.559 2.720", "Zr 2.445 -0.105 2.385", "O 1.169 3.914 3.788", "O 3.748 3.913 3.896", "O 0.556 1.594 4.449", "O 3.121 1.623 3.159", "Hf -0.101 -0.111 5.293", "Zr 2.460 2.549 4.955"]}, "notes_on_the_results": {"doubts": ["In PBEsol: The cell's two walls aren't alike, so the energy rests on their mean, while the step is one's."]}, "run_times": ["r²SCAN+rVV10 relaxation of the unit cell in our DFT code, with starts or steps proposed by the learned potential PET-MAD, and its Berry phases, 2 runs (12 atoms): 55 to 97 s each on 8 vCPUs (AMD EPYC).", "r²SCAN+rVV10 relaxations and elastic bands of a clean wall in our DFT code, with starts or steps proposed by the learned potential PET-MAD and a rough term for long-range fields (120 atoms): 3,179 s on 16 vCPUs (AMD EPYC).", "r²SCAN+rVV10 single points in our DFT code, with a search for lower electronic states (120 atoms): 1,102 s on 16 vCPUs (AMD EPYC).", "LDA relaxation of the unit cell in our DFT code, with starts or steps proposed by the learned potential PET-MAD, and its Berry phases, 2 runs (12 atoms): 55 to 111 s each on 8 vCPUs (AMD EPYC).", "LDA single points in our DFT code, with a search for lower electronic states (120 atoms): 248 s on 16 vCPUs (AMD EPYC).", "HSE06 relaxation of the unit cell in our DFT code, with starts or steps proposed by the learned potential PET-MAD, 2 runs (12 atoms): 60 to 75 s each on 8 vCPUs (AMD EPYC).", "HSE06 single points in our DFT code, with a search for lower electronic states (120 atoms): 118 s on one H200.", "r²SCAN relaxation of the unit cell in our DFT code, with starts or steps proposed by the learned potential PET-MAD, and its Berry phases, 2 runs (12 atoms): 61 to 68 s each on 8 vCPUs (AMD EPYC).", "r²SCAN relaxations and elastic bands of a clean wall in our DFT code, with starts or steps proposed by the learned potential PET-MAD and a rough term for long-range fields (120 atoms): 2,925 s on 16 vCPUs (AMD EPYC).", "r²SCAN single points in our DFT code, with a search for lower electronic states (120 atoms): 642 s on 16 vCPUs (AMD EPYC).", "PBEsol relaxation of the unit cell in our DFT code, with starts or steps proposed by the learned potential PET-MAD, and its Berry phases, 2 runs (12 atoms): 62 to 100 s each on 8 vCPUs (AMD EPYC).", "PBEsol relaxations and elastic bands of a clean wall in our DFT code, with starts or steps proposed by the learned potential PET-MAD and a rough term for long-range fields (120 atoms): 1,983 s on 16 vCPUs (Intel Xeon).", "PBEsol single points in our DFT code, with a search for lower electronic states (120 atoms): 222 s on 16 vCPUs (AMD EPYC)."]}